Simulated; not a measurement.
{"formula": "Ba2CuTe2F2", "space_group": "P-4m2", "property": "magnetic ground state among collinear orders", "method": {"name": "r²SCAN+rVV10", "program": "dft", "known_error": "On metals with no moment on V to Ni or in an f shell in our tests, it told rightly whether a magnet has a net moment or is an antiferromagnet in 4 of 7, gave moments to 7 of 18 that have no magnetic order, and made weak magnets' moments several times too large. Its competing phases and elements may have used any of our builds. Put on one zero, their energies agreed within 0.13 meV per atom in nine of ten, but about one magnetic run in fifty ended in another state."}, "notes": ["The values leave out spin–orbit coupling."], "caution": "Some of these results are doubtful; see the notes after them.", "structure": {"cell": {"a": 4.485, "c": 8.674}, "sites": [["Ba", "2g", 0, 0.5, 0.3359], ["Cu", "1a", 0, 0, 0], ["Te", "2g", 0, 0.5, 0.8532], ["F", "1c", 0.5, 0.5, 0.5], ["F", "1d", 0, 0, 0.5]], "relaxed_in": "r²SCAN+rVV10", "starting_structure": "a calculated one from the Open Quantum Materials Database"}, "values": {"magnetic_order": "none", "kind_of_order_is_decided_in_this_method": true, "net_moment_μB_per_formula_unit": 0.0}, "ground_state": {"method": "r²SCAN+rVV10", "program": "dft", "energy_above_hull_meV_per_atom": 33}, "notes_on_the_results": {"notes": ["No lower state came from starting with parallel or opposed spins. The first, coarse run had moments, which died in the relaxation.", "Spin–orbit coupling takes the ground state's density of states at the Fermi level from 0.54 to 0.38 per eV per atom. So large a change may come from a sharp peak, and is then unreliable."]}}